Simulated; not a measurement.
{"material": "amorphous Al₂Si₂O₇ on monolayer WS₂", "family": "amorphous insulators on monolayer channels", "design": {"channel": "WS2", "host": "Al", "guest": "Si", "share": 0.5, "nitrogen": 0}, "what": "one periodic stack of amorphous Al₂Si₂O₇ and monolayer WS₂, with two interfaces", "formula": "Al24W12H8O88S24Si24", "method": "A stack is periodic, with one perfect trigonal prismatic sheet of 12 formula units between the two faces of a film of the insulator. The film was melted and quenched alone by the learned potential PET-MAD, with every mass set to 25 u, and four hydrogens on each face, which extra anions balance (two H₂O in an oxide). Restraints kept it within 21 Å, the anions apart, and each hydrogen on an anion near its face. That potential, with D3's dispersion, laid the sheet on the film and set the stack's height. Then r²SCAN+rVV10 relaxed its atoms for up to about eight steps at Γ, and r²SCAN at one other k-point lined up the sheet and the film's middle by the potentials at their atoms. The insulator's edges are medians over 6 cells of the glass alone, which PET-MAD quenched and r²SCAN relaxed. They are from PBE0 with 1/ε∞ of exact exchange, in one snapshot of PET-MAD's zero-point and 300 K vibrations. The sheet is cut from the 2H crystal, as r²SCAN+rVV10 relaxes that. Its edges are the free sheet's in HSE06, each moved as spin–orbit coupling moves r²SCAN's. The code is our DFT code, but for the crystal, the spin–orbit shifts and the glass's ε∞, which are VASP's.", "check_against_measurements": {"summary": "This method failed its check, against 20 barriers for holes by photoemission on MoS₂ and WS₂ of one or more layers. A change of insulator was 1.31 eV off (root mean square), where 0.5 was allowed and predicting no change gives 1.28. The values were 1.0 eV off, and the worst, one each of TiO₂ and ZnO, 2.5 eV. Three changes of channel on silica were 0.95 eV off, against 0.57. Six conduction edges by internal photoemission were from 0.4 eV too low to 1.4 eV too high. These figures are from before hydrogen was tethered to the anions in the melt. The channel's gap, which the barrier for electrons subtracts, is unchecked, as are the density, the permittivity and the bonds.", "properties": {}}, "caveats": ["The barriers rest on the dipoles of the film's faces, which the potential and the assumed amount of hydrogen set, and the standard errors leave that out. The potential feels no long-range field, and nothing keeps a film unpolarised. So a stack's barriers are for the film's middle, between faces whose own can differ by 2 eV. An insulator that is grown on a sheet may meet it quite differently, and its screening of the sheet's gap isn't included.", "A stack has a gap if r²SCAN gives it over 0.3 eV at its one k-point. The others are averaged in, and the mean is unsound if they are the majority.", "By our own rule, a cell is partly crystallised if its cations' strongest Bragg peak is over half a perfect crystal's. Glassy ones have 0.15 to 0.4 of it, and some lie between.", "The hybrid's gaps of these glasses can miss those of real films by about 2 eV either way. Silica's is 9.9 eV against a measured 8.9 (Afanas'ev and Stesmans, 2000).", "The quick quench leaves defects in some films, such as molecules of water, or silicon with under four anions."], "against_photoemission": "This very pair wasn't compared. In the check's Al₂O₃ on monolayer WS₂, the barrier for holes is 0.32 eV above one group's measured value. In the check's SiO₂ on monolayer WS₂, the barrier for holes is 0.97 eV above one group's measured value. In the check's SiO₂ on multilayer WS₂, the insulator's conduction edge over the channel's valence edge is 0.59 eV above one group's measured value, and the barrier for holes is 0.85 eV above one group's measured value. This design may miss by another amount.", "this_stack": {"electron_barrier_ev": 2.623, "hole_barrier_ev": 3.842, "r2scan_gap_at_one_k_point_ev": 2.482}, "mean_of_all_stacks": {"electron_barrier_ev": 2.26, "hole_barrier_ev": 4.204, "percent_with_a_gap": 100.0}, "partly_crystallised": false, "strongest_bragg_peak_of_the_cations": 0.181, "closest_pair_across_without_hydrogen": {"atoms": "S–O", "angstrom": 2.95}, "hydrogens_on_no_anion": 0, "oxygens_with_two_or_more_hydrogens": 0, "silicons_with_under_four_anions": 0, "quench_ps": 14.1, "structure_from_learned_potential": {"lattice_angstrom": [[10.97, 0.0, 0.0], [-5.485, 9.5, 0.0], [0.0, 0.0, 26.619]], "sites_fractional": [["W", 0.1463, 0.6532, 0.0597], ["S", 0.8134, 0.3205, 0.0012], ["S", 0.8137, 0.3199, 0.1189], ["W", 0.3134, 0.9866, 0.0593], ["S", 0.9795, 0.6526, 0.0008], ["S", 0.9805, 0.6541, 0.1187], ["W", 0.1461, 0.1538, 0.0593], ["S", 0.8122, 0.8194, 0.0012], ["S", 0.814, 0.8208, 0.1188], ["W", 0.3127, 0.4876, 0.0598], ["S", 0.9796, 0.1533, 0.0008], ["S", 0.981, 0.1541, 0.1185], ["W", 0.48, 0.821, 0.0602], ["S", 0.1461, 0.4867, 0.0008], ["S", 0.1462, 0.4868, 0.1186], ["W", 0.479, 0.3193, 0.0603], ["S", 0.1463, 0.9863, 0.0007], ["S", 0.1455, 0.9857, 0.1169], ["W", 0.6469, 0.6542, 0.0606], ["S", 0.3143, 0.3213, 0.0013], ["S", 0.3124, 0.3209, 0.1179], ["W", 0.8135, 0.9871, 0.06], ["S", 0.4803, 0.6547, 0.0019], ["S", 0.4796, 0.6538, 0.1189], ["W", 0.6472, 0.154, 0.0598], ["S", 0.3137, 0.8202, 0.001], ["S", 0.3129, 0.8212, 0.1185], ["W", 0.8147, 0.4868, 0.0604], ["S", 0.4803, 0.1543, 0.001], ["S", 0.4792, 0.1528, 0.1181], ["W", 0.9788, 0.8186, 0.0594], ["S", 0.6466, 0.4859, 0.0028], ["S", 0.6462, 0.4861, 0.119], ["W", 0.98, 0.3201, 0.0598], ["S", 0.6468, 0.9872, 0.0013], ["S", 0.6471, 0.9882, 0.1187], ["O", 0.5533, 0.0679, 0.3934], ["O", 0.9388, 0.3018, 0.2459], ["O", 0.9414, 0.7511, 0.8761], ["O", 0.8773, 0.2726, 0.5336], ["Al", 0.3206, 0.8219, 0.6604], ["O", 0.0136, 0.1821, 0.6234], ["O", 0.2709, 0.9583, 0.6679], ["Si", 0.6668, 0.1918, 0.666], ["O", 0.2081, 0.6837, 0.6197], ["O", 0.0714, 0.9932, 0.8149], ["Al", 0.8654, 0.9985, 0.4032], ["O", 0.0559, 0.075, 0.4059], ["O", 0.6117, 0.1079, 0.5479], ["Al", 0.4063, 0.1769, 0.4891], ["O", 0.2221, 0.6956, 0.713], ["Si", 0.3953, 0.4395, 0.68], ["O", 0.0275, 0.2994, 0.3364], ["O", 0.3672, 0.6755, 0.5473], ["O", 0.5844, 0.913, 0.2668], ["O", 0.7714, 0.2427, 0.8583], ["Al", 0.4825, 0.6517, 0.5087], ["O", 0.8192, 0.0433, 0.4585], ["O", 0.2972, 0.1624, 0.2075], ["Si", 0.7671, 0.1442, 0.5668], ["O", 0.6978, 0.7762, 0.3173], ["Si", 0.3999, 0.5172, 0.4011], ["Si", 0.1662, 0.231, 0.4345], ["O", 0.483, 0.8408, 0.6765], ["O", 0.3461, 0.7924, 0.4112], ["Al", 0.9156, 0.9998, 0.6186], ["Al", 0.769, 0.6292, 0.8692], ["Si", 0.086, 0.8922, 0.6636], ["Si", 0.2659, 0.4259, 0.7864], ["Al", 0.656, 0.4876, 0.4937], ["O", 0.0341, 0.4258, 0.6483], ["Al", 0.1052, 0.1535, 0.8466], ["O", 0.7844, 0.0177, 0.8192], ["O", 0.2162, 0.1581, 0.8932], ["Al", 0.0371, 0.6538, 0.4849], ["O", 0.0846, 0.2877, 0.4685], ["Al", 0.8797, 0.7664, 0.4601], ["Al", 0.6889, 0.8444, 0.8044], ["O", 0.606, 0.8268, 0.497], ["O", 0.985, 0.5216, 0.7359], ["O", 0.5709, 0.0962, 0.7132], ["Si", 0.8587, 0.185, 0.8268], ["O", 0.5273, 0.7766, 0.8428], ["O", 0.1805, 0.5143, 0.7901], ["O", 0.6136, 0.613, 0.9063], ["O", 0.8789, 0.2568, 0.7697], ["Si", 0.708, 0.6815, 0.3599], ["O", 0.5208, 0.2001, 0.8389], ["Si", 0.7071, 0.1545, 0.3675], ["O", 0.9228, 0.4671, 0.3197], ["O", 0.168, 0.2588, 0.2663], ["O", 0.3835, 0.1347, 0.5518], ["Si", 0.6824, 0.3197, 0.8416], ["Al", 0.5175, 0.6136, 0.8526], ["O", 0.1209, 0.7302, 0.8017], ["O", 0.8097, 0.8058, 0.4044], ["Al", 0.5183, 0.1817, 0.2791], ["Al", 0.5364, 0.9271, 0.736], ["Al", 0.177, 0.9866, 0.4291], ["Al", 0.1637, 0.0829, 0.7593], ["O", 0.3998, 0.9987, 0.28], ["O", 0.8401, 0.5965, 0.4804], ["O", 0.9029, 0.0612, 0.2782], ["O", 0.8707, 0.8662, 0.5067], ["O", 0.242, 0.154, 0.4648], ["Al", 0.8162, 0.3529, 0.2618], ["O", 0.2668, 0.9604, 0.8589], ["Al", 0.0677, 0.5917, 0.6669], ["O", 0.643, 0.2534, 0.2277], ["O", 0.4477, 0.9212, 0.7902], ["Si", 0.01, 0.2288, 0.279], ["O", 0.1802, 0.2475, 0.786], ["Si", 0.8413, 0.3716, 0.7468], ["O", 0.2604, 0.7541, 0.3189], ["O", 0.3581, 0.5946, 0.3578], ["Al", 0.4023, 0.0443, 0.8107], ["Al", 0.3976, 0.1346, 0.6931], ["Si", 0.1384, 0.6252, 0.7654], ["O", 0.3526, 0.4715, 0.7357], ["O", 0.02, 0.7244, 0.6674], ["O", 0.6795, 0.212, 0.3135], ["O", 0.7155, 0.4525, 0.8758], ["O", 0.1356, 0.3967, 0.5599], ["O", 0.0012, 0.2265, 0.8569], ["O", 0.3541, 0.0105, 0.4594], ["O", 0.4078, 0.2971, 0.6852], ["O", 0.3644, 0.468, 0.8358], ["O", 0.5322, 0.5897, 0.6673], ["O", 0.0554, 0.811, 0.4474], ["O", 0.7885, 0.6, 0.3427], ["O", 0.8267, 0.5185, 0.2494], ["Si", 0.1099, 0.3502, 0.6199], ["Si", 0.2664, 0.6715, 0.3664], ["O", 0.0364, 0.9397, 0.6147], ["O", 0.8373, 0.2923, 0.3946], ["O", 0.3847, 0.5626, 0.4559], ["O", 0.8029, 0.0163, 0.5593], ["O", 0.1105, 0.5437, 0.3876], ["Si", 0.2595, 0.1763, 0.2669], ["Si", 0.4709, 0.0761, 0.5785], ["O", 0.7646, 0.8842, 0.6493], ["O", 0.0701, 0.9795, 0.7102], ["Al", 0.2117, 0.8903, 0.3081], ["O", 0.2668, 0.4051, 0.6423], ["O", 0.0329, 0.7541, 0.2995], ["Si", 0.2779, 0.7436, 0.564], ["O", 0.5829, 0.5716, 0.5217], ["O", 0.6898, 0.6876, 0.8214], ["O", 0.3314, 0.0937, 0.7577], ["O", 0.0364, 0.4974, 0.4852], ["Si", 0.8999, 0.6038, 0.3004], ["O", 0.2674, 0.9673, 0.3748], ["O", 0.7553, 0.1553, 0.6277], ["O", 0.4198, 0.2621, 0.2901], ["O", 0.7395, 0.3892, 0.7854], ["O", 0.5657, 0.5648, 0.3886], ["Al", 0.0852, 0.8421, 0.8388], ["O", 0.5615, 0.3206, 0.4735], ["O", 0.3867, 0.9071, 0.59], ["O", 0.2863, 0.3457, 0.3979], ["O", 0.5248, 0.1663, 0.6336], ["Al", 0.6098, 0.7708, 0.6769], ["O", 0.1664, 0.7521, 0.5283], ["O", 0.6339, 0.8384, 0.7429], ["O", 0.1722, 0.0236, 0.291], ["Si", 0.0378, 0.3674, 0.5112], ["Si", 0.3917, 0.9564, 0.408], ["Si", 0.9816, 0.4034, 0.3627], ["O", 0.7587, 0.0347, 0.3594], ["Si", 0.7678, 0.9311, 0.5039], ["Al", 0.7362, 0.9418, 0.2977], ["O", 0.7678, 0.3412, 0.6914], ["H", 0.4535, 0.9488, 0.276], ["H", 0.5171, 0.8135, 0.2668], ["H", 0.629, 0.3096, 0.203], ["H", 0.2214, 0.0824, 0.1909], ["H", 0.2603, 0.2325, 0.9174], ["H", 0.5821, 0.5463, 0.9337], ["H", 0.4703, 0.8178, 0.8298], ["H", 0.2679, 0.0371, 0.8792]]}, "structure_after_r2scan": {"lattice_angstrom": [[10.97, 0.0, 0.0], [-5.485, 9.5, 0.0], [0.0, 0.0, 26.619]], "sites_fractional": [["W", 0.1269, 0.6451, 0.0609], ["S", 0.7945, 0.3121, 0.0018], ["S", 0.795, 0.3112, 0.1198], ["W", 0.294, 0.9782, 0.0606], ["S", 0.96, 0.6443, 0.0018], ["S", 0.961, 0.645, 0.1203], ["W", 0.1268, 0.1452, 0.0607], ["S", 0.7931, 0.8109, 0.0023], ["S", 0.794, 0.8121, 0.1203], ["W", 0.2936, 0.4793, 0.061], ["S", 0.9603, 0.1447, 0.0017], ["S", 0.9608, 0.1452, 0.12], ["W", 0.4608, 0.8124, 0.0612], ["S", 0.1272, 0.4787, 0.0018], ["S", 0.1269, 0.4785, 0.12], ["W", 0.4591, 0.3103, 0.0616], ["S", 0.1262, 0.9772, 0.0019], ["S", 0.1259, 0.9771, 0.1189], ["W", 0.6269, 0.6453, 0.0618], ["S", 0.2943, 0.3127, 0.0023], ["S", 0.2927, 0.3129, 0.1197], ["W", 0.794, 0.9784, 0.061], ["S", 0.4608, 0.646, 0.0025], ["S", 0.4599, 0.6456, 0.1204], ["W", 0.6276, 0.1452, 0.0607], ["S", 0.2941, 0.8116, 0.0019], ["S", 0.2936, 0.8119, 0.1199], ["W", 0.7952, 0.4782, 0.0614], ["S", 0.4604, 0.1452, 0.0018], ["S", 0.4609, 0.1439, 0.1196], ["W", 0.9594, 0.8102, 0.0609], ["S", 0.6266, 0.4766, 0.0039], ["S", 0.627, 0.4771, 0.1205], ["W", 0.961, 0.3116, 0.0607], ["S", 0.6274, 0.9784, 0.0019], ["S", 0.6278, 0.9792, 0.12], ["O", 0.559, 0.0696, 0.3948], ["O", 0.9439, 0.3053, 0.2475], ["O", 0.9459, 0.7514, 0.8751], ["O", 0.8829, 0.2762, 0.5328], ["Al", 0.3255, 0.822, 0.66], ["O", 0.0174, 0.1837, 0.6222], ["O", 0.2719, 0.9573, 0.6653], ["Si", 0.6756, 0.1913, 0.6675], ["O", 0.212, 0.6857, 0.6188], ["O", 0.0753, 0.9935, 0.8133], ["Al", 0.8715, 0.0031, 0.4026], ["O", 0.062, 0.0785, 0.4065], ["O", 0.6175, 0.1143, 0.5483], ["Al", 0.4109, 0.1801, 0.4914], ["O", 0.2259, 0.6966, 0.7117], ["Si", 0.3984, 0.4431, 0.6788], ["O", 0.0321, 0.3017, 0.3379], ["O", 0.3715, 0.6774, 0.5464], ["O", 0.5969, 0.9247, 0.2638], ["O", 0.7755, 0.2432, 0.8567], ["Al", 0.4881, 0.6558, 0.508], ["O", 0.8242, 0.0482, 0.4576], ["O", 0.2954, 0.1567, 0.2095], ["Si", 0.7731, 0.1488, 0.5664], ["O", 0.7036, 0.7798, 0.3163], ["Si", 0.4053, 0.5197, 0.4008], ["Si", 0.1729, 0.2351, 0.4343], ["O", 0.4878, 0.8407, 0.676], ["O", 0.3504, 0.7945, 0.4132], ["Al", 0.9187, 0.0015, 0.617], ["Al", 0.7732, 0.6287, 0.8692], ["Si", 0.0881, 0.8926, 0.6615], ["Si", 0.2723, 0.427, 0.7858], ["Al", 0.6627, 0.4925, 0.4948], ["O", 0.0337, 0.4276, 0.6459], ["Al", 0.1097, 0.1536, 0.8457], ["O", 0.7837, 0.0176, 0.8161], ["O", 0.2208, 0.1577, 0.8919], ["Al", 0.0419, 0.6587, 0.4851], ["O", 0.0903, 0.2929, 0.4673], ["Al", 0.8851, 0.771, 0.4596], ["Al", 0.6931, 0.842, 0.8039], ["O", 0.6101, 0.831, 0.4956], ["O", 0.9905, 0.5233, 0.7346], ["O", 0.597, 0.096, 0.7157], ["Si", 0.8616, 0.1848, 0.8249], ["O", 0.5322, 0.7756, 0.8424], ["O", 0.1862, 0.515, 0.7883], ["O", 0.6191, 0.6136, 0.9065], ["O", 0.8858, 0.2607, 0.7684], ["Si", 0.7135, 0.6862, 0.3594], ["O", 0.5257, 0.2005, 0.8357], ["Si", 0.7119, 0.1569, 0.3681], ["O", 0.9273, 0.4701, 0.3209], ["O", 0.1751, 0.2642, 0.2678], ["O", 0.3882, 0.1372, 0.5543], ["Si", 0.6867, 0.3205, 0.8405], ["Al", 0.5221, 0.6127, 0.853], ["O", 0.1249, 0.7307, 0.8004], ["O", 0.8148, 0.8102, 0.404], ["Al", 0.5225, 0.1847, 0.2797], ["Al", 0.5438, 0.924, 0.7362], ["Al", 0.1839, 0.9914, 0.4302], ["Al", 0.167, 0.0836, 0.7581], ["O", 0.4036, 0.0017, 0.2812], ["O", 0.846, 0.6014, 0.4808], ["O", 0.9113, 0.065, 0.279], ["O", 0.8756, 0.8713, 0.5058], ["O", 0.2488, 0.1595, 0.4656], ["Al", 0.8198, 0.3548, 0.2628], ["O", 0.272, 0.9621, 0.8564], ["Al", 0.0707, 0.5934, 0.666], ["O", 0.647, 0.2579, 0.2288], ["O", 0.448, 0.9175, 0.7883], ["Si", 0.0164, 0.2328, 0.28], ["O", 0.186, 0.2486, 0.7849], ["Si", 0.846, 0.3745, 0.746], ["O", 0.2655, 0.7589, 0.321], ["O", 0.3619, 0.5975, 0.3583], ["Al", 0.4071, 0.0441, 0.8081], ["Al", 0.3913, 0.1357, 0.6894], ["Si", 0.1437, 0.6262, 0.7644], ["O", 0.3626, 0.4742, 0.7357], ["O", 0.0213, 0.725, 0.6662], ["O", 0.6836, 0.2148, 0.3144], ["O", 0.7192, 0.4519, 0.8754], ["O", 0.1414, 0.3985, 0.559], ["O", 0.0032, 0.2236, 0.8551], ["O", 0.3603, 0.0146, 0.4612], ["O", 0.408, 0.2989, 0.6813], ["O", 0.3683, 0.4685, 0.8357], ["O", 0.5355, 0.591, 0.6646], ["O", 0.0608, 0.8152, 0.4476], ["O", 0.7949, 0.604, 0.3438], ["O", 0.8311, 0.5208, 0.2506], ["Si", 0.1117, 0.3523, 0.6189], ["Si", 0.2711, 0.6747, 0.368], ["O", 0.0381, 0.9394, 0.6123], ["O", 0.8417, 0.2945, 0.3955], ["O", 0.3897, 0.5632, 0.4558], ["O", 0.8062, 0.0194, 0.5584], ["O", 0.115, 0.5464, 0.3888], ["Si", 0.2632, 0.1785, 0.2687], ["Si", 0.4765, 0.0772, 0.5797], ["O", 0.7683, 0.886, 0.6478], ["O", 0.0761, 0.9841, 0.7076], ["Al", 0.2168, 0.8941, 0.3099], ["O", 0.2664, 0.4095, 0.6432], ["O", 0.0388, 0.7571, 0.3], ["Si", 0.2829, 0.7461, 0.5634], ["O", 0.5908, 0.5789, 0.5215], ["O", 0.6936, 0.6857, 0.8212], ["O", 0.3355, 0.0944, 0.7546], ["O", 0.0416, 0.5024, 0.4855], ["Si", 0.9054, 0.6068, 0.3012], ["O", 0.2741, 0.9706, 0.3765], ["O", 0.764, 0.1611, 0.627], ["O", 0.4245, 0.2655, 0.2908], ["O", 0.7466, 0.394, 0.785], ["O", 0.5711, 0.5691, 0.3878], ["Al", 0.0899, 0.8425, 0.8378], ["O", 0.5667, 0.3243, 0.4762], ["O", 0.3942, 0.9081, 0.5897], ["O", 0.2933, 0.3481, 0.3973], ["O", 0.5272, 0.159, 0.6368], ["Al", 0.6144, 0.7711, 0.6759], ["O", 0.1721, 0.7575, 0.5281], ["O", 0.6372, 0.8311, 0.7421], ["O", 0.177, 0.0284, 0.2949], ["Si", 0.0436, 0.3714, 0.5104], ["Si", 0.3975, 0.959, 0.4099], ["Si", 0.9862, 0.4062, 0.3637], ["O", 0.7635, 0.0378, 0.3589], ["Si", 0.772, 0.9354, 0.5029], ["Al", 0.7426, 0.946, 0.2967], ["O", 0.7712, 0.3451, 0.6907], ["H", 0.456, 0.951, 0.2767], ["H", 0.5363, 0.8284, 0.2538], ["H", 0.6334, 0.3158, 0.2048], ["H", 0.2198, 0.0732, 0.1944], ["H", 0.264, 0.2303, 0.9168], ["H", 0.5866, 0.548, 0.9343], ["H", 0.4728, 0.8147, 0.8309], ["H", 0.2746, 0.039, 0.8771]]}, "definitions": "The barrier for holes is the channel's valence edge less the insulator's, and that for electrons is the insulator's conduction edge less the channel's. By our own rule, the glass's valence edge passes over one filled level for every 20 anions, which in oxides usually puts it 0.2 to 0.7 eV under the highest, and with nitrogen can put it further. Its conduction edge passes over up to as many empty levels that are spread over fewer than ten atoms.", "run_times": ["r²SCAN and HSE06 on the channel in our DFT code, 2 runs (3 to 12 atoms): 22 to 28 s each on 16 vCPUs (AMD EPYC, Intel Xeon).", "melt, quench and vibrations of the glass with PET-MAD, 6 runs (121 atoms): 1,973 to 2,787 s each on 4 vCPUs (AMD EPYC).", "r²SCAN relaxation of the glass in our DFT code, 6 runs (121 atoms): 88 to 274 s each on 16 vCPUs (AMD EPYC).", "levels of the glass in our DFT code, once with HSE06 and twice with dielectric-dependent PBE0, 6 runs (121 atoms): 221 to 248 s each on 16 vCPUs (AMD EPYC).", "melt and quench of the film with PET-MAD, 16 runs (144 atoms): 880 to 1,830 s each on 4 vCPUs (AMD EPYC, Intel Xeon).", "relaxation of the sheet on the film with PET-MAD and D3, 16 runs (180 atoms): 445 to 787 s each on 4 vCPUs (AMD EPYC).", "r²SCAN+rVV10 relaxation of the stack in our DFT code, 16 runs (180 atoms): 59 to 213 s each on 16 vCPUs (AMD EPYC, Intel Xeon)."]}